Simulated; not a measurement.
{"formula": "CaBi2Cu2O4Te2", "space_group": "I4/mmm", "property": "band gap", "method": {"name": "HSE06, without phonons or spin–orbit coupling, but for the values that name the coupling", "program": "dft", "known_error": "In our tests HSE06 closed several narrow gaps, of up to 0.3 eV, and an optical one of 0.75 eV. A zero can also be false where the real crystal has a lower symmetry."}, "notes": ["The calculation keeps the crystal's symmetry, so it could miss a gap that needs orbitals or charges to order, or atoms to pair."], "values": {"band_gap_eV": 0.0, "band_gap_with_spin_orbit_eV": 0.0}, "structure": {"cell": {"a": 3.865, "c": 27.731}, "sites": [["Ca", "2a", 0, 0, 0], ["Bi", "4e", 0, 0, 0.4117], ["Cu", "4d", 0, 0.5, 0.25], ["O", "8g", 0, 0.5, 0.0528], ["Te", "4e", 0, 0, 0.1879]], "relaxed_in": "r²SCAN+rVV10", "starting_structure": "a calculated one from the Alexandria database"}, "ground_state": {"method": "r²SCAN+rVV10", "program": "dft", "energy_above_hull_meV_per_atom": 62, "band_gap_eV": 0.0, "band_gap_with_spin_orbit_eV": 0.0, "magnetic_order": "none"}, "notes_on_the_results": {"notes": ["When HSE06 is made self-consistent with spin–orbit coupling, there is still no gap."]}, "run_times": {"this_property": ["HSE06 single point with band energies (11 atoms, 81 k-points, bands at 7 k-points): 27 s on 16 vCPUs (AMD EPYC).", "HSE06 single point (11 atoms, 81 k-points): 16 s on 16 vCPUs (AMD EPYC).", "r²SCAN+SOC single point with band energies (11 atoms, 144 k-points, with a search for the band edges over many further k-points): 32 s on 16 vCPUs (AMD EPYC).", "HSE06+SOC single point with band energies (11 atoms, 81 k-points, bands at 2 k-points): 1.8 min on 32 vCPUs (AMD EPYC).", "r²SCAN single point, 2 runs (11 atoms): 8 s (49 k-points) and 22 s (484 k-points) on 4 vCPUs (AMD EPYC).", "r²SCAN single point with band energies (11 atoms, 200 k-points, bands at 119 k-points): 13 s on 16 vCPUs (AMD EPYC).", "Together these used 84 vCPU-minutes."]}}